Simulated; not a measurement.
{"formula": "SiAs2", "space_group": "Pa-3", "property": "plasma frequency and Fermi velocity", "method": {"name": "r²SCAN", "program": "The DFT code and BoltzTraP2 26.3.1", "known_error": "In our tests on 28 metals, its plasma frequencies missed the measured ones by 13% in the median and were mostly too high, most of all in the magnets Fe and FeSn, at 1.7 and 2.6 times the measured."}, "notes": ["BoltzTraP2 interpolated the bands from 152 irreducible k-points. The sums over the Fermi surface are at 300 K, without spin–orbit coupling. The plasma frequency is Drude's, unscreened. All electrons are taken to have one mean free path λ, which isn't calculated. Correlations that make electrons heavier are left out.", "The remaining notes are on the crystal's structure and ground state.", "A real form can lie above another if it is made at high pressure or temperature. DFT can also misrank two forms, as r²SCAN puts rutile above anatase, and hcp Co above bcc."], "caution": "The crystal's structure or ground state is in some doubt; see the notes after the results.", "structure": {"cell": {"a": 6.055}, "sites": [["Si", "4a", 0, 0, 0], ["As", "8c", 0.3853, 0.3853, 0.3853]], "relaxed_in": "r²SCAN", "starting_structure": "a calculated one from the Materials Project"}, "values": {"plasma_frequency_eV": 3.08, "rms_fermi_velocity_1e5_m_per_s": 6.87, "resistivity_times_mean_free_path_1e-16_ohm_m2": 36.3}, "ground_state": {"method": "r²SCAN", "program": "dft", "energy_above_hull_meV_per_atom": 146, "magnetic_order": "none"}, "notes_on_the_results": {"notes": ["The remaining notes are on the crystal's structure and ground state.", "The crystal lies 146 meV per atom above another structure of this formula, one from the Materials Project in space group Pbam, whose strongest bonds, judged by their lengths, form layers."]}, "run_times": {"this_property": ["r²SCAN single point with band energies (12 atoms, 250 k-points, bands at 35 k-points): 12 s on 4 vCPUs (AMD EPYC).", "r²SCAN single point with band energies, 4 runs (12 atoms, 250 k-points): from 7 s (bands at 69 k-points) to 11 s (bands at 320 k-points) on 16 vCPUs (AMD EPYC), summing to 40 s.", "BoltzTraP2, band interpolation and Boltzmann transport, 3 runs (12 atoms, 6 bands): from 4 s (152 irreducible k-points) to 5 s (69 irreducible k-points) on 4 vCPUs (AMD EPYC), summing to 14 s.", "Together these used 12 vCPU-minutes."]}}